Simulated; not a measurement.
{"formula": "Cd2GeAs4", "space_group": "Pnma", "property": "band gap", "method": {"name": "HSE06, without phonons or spin–orbit coupling", "program": "dft", "known_error": "In our tests HSE06 gave no result for about one crystal in 500."}, "caution": "The crystal's structure or ground state is in some doubt; see the notes after the results.", "structure": {"cell": {"a": 7.293, "b": 7.466, "c": 12.738}, "sites": [["Cd", "8d", 0.0948, 0.0211, 0.1298], ["Ge", "4c", 0.4184, 0.25, 0.9184], ["As", "4c", 0.0944, 0.25, 0.9621], ["As", "4c", 0.1103, 0.25, 0.4219], ["As", "8d", 0.044, 0.5108, 0.675]], "relaxed_in": "r²SCAN", "starting_structure": "a measured one from the Crystallography Open Database"}, "values": {"band_gap_eV": null}, "ground_state": {"method": "r²SCAN", "program": "dft", "energy_above_hull_meV_per_atom": 2, "band_gap_eV": 0.39, "magnetic_order": "none"}, "notes_on_the_results": {"notes": ["HSE06 gave no result. The run of HSE06 didn't finish.", "The remaining notes are on the crystal's structure and ground state.", "In r²SCAN, a gap as narrow as this crystal's is often half the real one, or less."]}, "run_times": {"this_property": ["HSE06 single point with band energies, unfinished (28 atoms, 24 k-points, bands at 4 k-points): 10 h on 32 vCPUs (AMD EPYC)."]}}